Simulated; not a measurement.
{"formula": "BaTeS3", "space_group": "Pna2_1", "property": "piezoelectric response", "method": {"name": "r²SCAN+rVV10, from the Berry phases and stresses of strained cells, the Born charges and the vibrations at Γ, at 0 K, with the response to a field in r²SCAN", "program": "dft", "known_error": "In our tests of r²SCAN on three crystals like wurtzite, d₃₃ was 2 to 20% from the measured one, and a soft crystal's coefficients, or those whose electrons' and atoms' parts largely cancel, can be much further off."}, "notes": ["The coefficients are the independent ones of one domain, in Voigt's notation, with x along a and y in the plane of a and b. e is for a held strain, and d for a free crystal. Both change sign in the inverted crystal.", "The values leave out spin–orbit coupling.", "The remaining notes are on the crystal's structure and ground state.", "The gap in r²SCAN+rVV10 is typically 20 to 30% too narrow, by our tests.", "With spin–orbit coupling a gap in r²SCAN+rVV10 is usually too narrow, so it needn't be nearer the real one than the gap without."], "caution": "The crystal's structure or ground state is in some doubt; see the notes after the results.", "structure": {"cell": {"a": 7.886, "b": 6.919, "c": 10.451}, "sites": [["Ba", "4a", 0.1011, 0.041, 0], ["Te", "4a", 0.0539, 0.5334, 0.2191], ["S", "4a", 0.0012, 0.4054, 0.5002], ["S", "4a", 0.181, 0.8244, 0.2909], ["S", "4a", 0.2003, 0.8348, 0.7032]], "relaxed_in": "r²SCAN+rVV10", "starting_structure": "a calculated one from the Alexandria database"}, "values": {"largest_longitudinal_e_C_per_m2": 0.29, "largest_longitudinal_d_pC_per_N": 6.7, "largest_shear_d_pC_per_N": 15.2, "size_of_hydrostatic_d_pC_per_N": 3.9, "largest_longitudinal_g_mV_m_per_N": 59.0, "largest_thickness_coupling_k2_percent": 1.5, "largest_shear_thickness_coupling_k2_percent": 3.4, "largest_clamped_film_e31f_C_per_m2": 0.22, "largest_harvesting_figure_GPa": 0.42, "e_C_per_m2": {"e15": -0.25, "e24": -0.21, "e31": -0.06, "e32": -0.09, "e33": -0.26}, "d_pC_per_N": {"d15": -15.2, "d24": -14.5, "d31": 0.4, "d32": -0.7, "d33": -3.7}, "elastic_constants_GPa": {"C11": 42.3, "C12": 24.1, "C13": 16.4, "C22": 35.8, "C23": 21.2, "C33": 68.7, "C44": 14.2, "C55": 16.5, "C66": 20.4}}, "ground_state": {"method": "r²SCAN+rVV10", "program": "dft", "energy_above_hull_meV_per_atom": 12, "magnetic_order": "none"}, "notes_on_the_results": {"notes": ["The longitudinal e is largest in size along (x, y, z) = (0.62, 0.00, 0.79), at −0.29 C/m². Of that, +0.13 comes from the electrons with the atoms held, and −0.42 from the atoms' shifts.", "A plate's most nearly longitudinal thickness vibration has a coupling k² of up to 1.5%, with the plate's normal along (x, y, z) = (0.77, 0.00, 0.64). Along it, the static permittivity with the cell held is 12.5, and the stiffness against stretching is 50 GPa. A shear thickness vibration's k² is up to 3.4%, with the normal along a. Its motion is along (x, y, z) = (0.00, 0.00, 1.00), with an e of 0.25 C/m² in size and a stiffness at zero field of 16.5 GPa. The static permittivity along that normal is 12.1.", "In a film that its substrate holds in the plane, the transverse coefficient e₃₁,f, which is the charge on its faces for a stretch in the plane, is up to 0.22 C/m² in size, with the film's normal along (x, y, z) = (0.86, 0.00, 0.50). With that normal, e₃₁,f is +0.22 C/m² for a stretch along (x, y, z) = (−0.50, 0.00, 0.86), against +0.05 for one across that. Of the +0.22, +0.12 comes from the electrons with the atoms held, and +0.10 from the atoms' shifts, to which the vibration at 201 cm⁻¹ (82% S and 14% Te, by kinetic energy) gives +0.14. The harvesting figure e₃₁,f²/ε is up to 0.42 GPa, with the normal along (x, y, z) = (0.87, 0.00, 0.50), where the film's relative permittivity is 12.6.", "In size, the largest longitudinal d is 6.7 pC/N, along (x, y, z) = (0.00, 0.75, 0.66). The largest voltage coefficient g of a plate with electrodes on its faces, which is d over the free crystal's permittivity, both along its normal, is 59.0 mV m/N, along (x, y, z) = (0.00, 0.75, 0.66). The largest shear coefficient of any cut is 15.2 pC/N in size, with the field along a, and the shear in a plane that contains the field. The hydrostatic coefficient, which is the polarisation that an equal pressure on all sides gives, is 3.9 pC/N in size. For a field along the polar axis, in whichever sense gives the larger result, the least of the three principal strain coefficients is −0.4 pC/N. That is no further from zero than its error of 0.8 pC/N, so its sign isn't settled.", "The remaining notes are on the crystal's structure and ground state.", "The crystal lies 12 meV per atom above another structure of this formula, one from the Materials Project in space group Pnma."]}, "run_times": {"this_property": ["r²SCAN+rVV10 finite-difference Γ-point phonons with their ground state (20 atoms, 24 k-points): 4.2 min on 16 vCPUs (Intel Xeon).", "r²SCAN DFPT permittivity and Born charges with their ground state (20 atoms, 24 k-points, 120-point k-mesh for the density and further k-points of its own for the field's response): 3.6 min on 16 vCPUs (Intel Xeon).", "r²SCAN+rVV10 single point with Berry-phase polarisation, 7 runs (20 atoms, 100 k-points): 15 to 38 s each on 16 vCPUs, summing to 3.1 min.", "Together these used 2.9 vCPU-hours."]}}